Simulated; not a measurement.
{"formula": "Y3AgZn3", "space_group": "C2/m", "property": "orbital make-up of the electronic states", "method": {"name": "r²SCAN, with Löwdin's projections of the states", "program": "our DFT code", "known_error": "In our tests on 61 crystals, our DFT code and VASP agreed within 0.05 eV on a centre and 1 point on a share nine times in ten, but another choice of orbitals often changes a share by 10 to 60% of itself, and typically moves a centre by 0.1 eV, or by 0.3 for an early metal's d and 0.7 for a metal's p."}, "notes": ["Our DFT code projects the states on free atoms' orbitals, made orthogonal by Löwdin's method, and our own script averages over energy, so counts and shares are approximate.", "A shell's centre is the mean energy of the middle 80% of its filled states, over all its element's atoms, and its marks are the means around their 10% and 90% points. Its count includes its share of the bonds, so a formally empty shell has one too.", "In our tests against measurement (in arXiv:1505.05245 and arXiv:2007.11150), r²SCAN put the d states of Zn and Cd 1.6 to 3.2 eV too high.", "Energies are from the Fermi level, and states are counted down to −12 eV, or −17 for Y 4d and Zn 3d. A shell may have gaps between its marks, so its centre is a mean and needn't be a level. Weight in a distant band can pull a mark far out, and the centre too.", "Densities of states are of both spins, and are converged to about 5%, except beside narrow peaks and in dips. Those at the Fermi level are averaged over about 0.1 eV, so beside a steep edge they take in its tail.", "The rest of the states lies in shells that aren't named, such as most elements' outer s, or in no orbital, as between the atoms. Most metals' empty p shells aren't projected on, so their neighbours' counts and shares take in part of that weight.", "The d shell of Y is wide enough to take in part of the neighbours' states, so its weight in the filled states and at the Fermi level can be too high.", "The remaining notes are on the crystal's structure and ground state.", "r²SCAN can give a metal moments that are too large, or that the real one lacks, and can choose the wrong order."], "caution": "The crystal's structure or ground state is in some doubt; see the notes after the results.", "values": {"filled_shells": {"Y 4d": {"electrons_per_atom": 2.3, "centre_eV": -1.49, "lower_mark_eV": -5.0, "upper_mark_eV": -0.2}, "Ag 4d": {"electrons_per_atom": 9.8, "centre_eV": -5.24, "lower_mark_eV": -6.2, "upper_mark_eV": -4.5}, "Zn 3d": {"electrons_per_atom": 9.9, "centre_eV": -7.26, "lower_mark_eV": -7.6, "upper_mark_eV": -6.9}}, "states_at_the_fermi_level_per_eV_per_atom": 0.81, "mean_states_per_eV_per_atom_in_ranges_from_the_fermi_level": {"−1.5 to 0 eV": 0.66, "−0.3 to 0 eV": 0.96, "0 to 0.3 eV": 0.78, "0 to 1.5 eV": 0.74}, "shares_at_the_fermi_level_percent": {"Y 4d": 68, "Ag 4d": 1, "Zn 3d": 1, "the rest": 30}, "states_at_the_fermi_level_per_eV_per_atom_of_its_element": {"Y 4d": 1.29, "Ag 4d": 0.045, "Zn 3d": 0.012}}, "structure": {"cell": {"a": 11.428, "b": 4.043, "c": 14.534, "beta": 109.88}, "sites": [["Y", "4i", 0.0245, 0, 0.3783], ["Y", "4i", 0.1148, 0, 0.9228], ["Y", "4i", 0.2423, 0, 0.2302], ["Ag", "4i", 0.2634, 0, 0.596], ["Zn", "4i", 0.3809, 0, 0.4564], ["Zn", "4i", 0.3986, 0, 0.9231], ["Zn", "4i", 0.4679, 0, 0.7694]], "relaxed_in": "r²SCAN", "starting_structure": "a calculated one from the Alexandria database"}, "ground_state": {"method": "r²SCAN", "program": "our DFT code", "energy_above_hull_meV_per_atom": 68, "magnetic_order": "ferromagnetic", "kind_of_order_is_decided_in_this_method": false}, "notes_on_the_results": {"notes": ["Within 1.5 eV of the Fermi level the density of states, per eV and atom and averaged over about 0.1 eV, is highest (1.01) at −0.20 eV. Within 1.5 eV of the Fermi level it is lowest (0.41) at the lower end of that range.", "The remaining notes are on the crystal's structure and ground state.", "The magnetic order is undecided, since the lowest states are too close to rank with confidence."]}, "run_times": {"this_property": ["Our DFT code, r²SCAN single point with density of states (14 atoms, 10×10×10 k-mesh, 17×17×17 k-mesh for the density of states, spin-polarised): 16 min on 16 vCPUs (Intel Xeon)."]}}